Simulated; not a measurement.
{"material": "amorphous SiO₂/largely crystalline HfO₂ with an oxide layer of B, at 3.6×10¹⁴ cations/cm²", "family": "thinner and thicker dipole layers between amorphous silica and largely crystalline hafnia", "design": {"dopant": "B", "codopant": null, "share": 50, "cations": 4}, "added_cations_1e14_per_cm2": {"B": 3.63}, "method": "Learned potentials made this structure. NEP89 quenched the two films, and PET-MAD relaxed them, and then, with every mass set to 25 u, melted the middle of the stack at 5000 K, held it at 3200 K for 4.5 ps, cooled it to 1400 K in 9 ps and then to 100 K, and relaxed it. r²SCAN at 500 eV (PAW, Γ point, dipole correction) then relaxed it for up to 12 steps, towards 0.12 eV/Å. Atoms tagged 0 stayed where the potentials put them, and those tagged 2 moved as one body. The undoped stacks' and crystalline oxides' values were calculated beforehand in the DFT code, with the same PAW files. A threshold shift is the vacuum step of a blank, which is the same stack with a layer of HfO₂, less this stack's. The blank's layer has as many cations as this one. What HSE06 adds to the blank is taken from a blank with eight. No cell was tested for whether bonds still join the silica to the hafnia.", "check_against_measurements": "At this dose the method failed its check. With La, Al and Y, mean shifts from the blank were 0.165 V off, where predicting no shift gives 0.166, though the three came out in the measured order. From the stack with no layer, which wasn't the check's zero, they were 0.05 V off. The measured values were interpolated or scaled from other doses, and the other elements and quantities are unchecked at this one. No measured shift was compared for B.", "limits": "There is no silicon channel, gate metal or fixed charge, and the layer was put at the interface by hand. The potentials have no explicit long-range electrostatics. PET-MAD's energies favour large dipoles more than r²SCAN's do, so it probably exaggerates differences between layers. The slab's free faces can set its gap. The melt's height is fixed by an assumed volume for each oxide, which the added thickness mostly repeats.", "note": "This is one small glass. Its step scatters from glass to glass by 0.6 to 1.2 V, depending on the layer, so only the mean of many is a prediction. A state's shares are as the DFT code divides it among the atoms, and another division would give other shares.", "zero_of_the_shifts": "The blank only adds HfO₂ to HfO₂, which should shift nothing, yet its vacuum step lies 0.21 ± 0.05 V from that of the stack with no layer, for an unknown cause. So the zero of these shifts is unsure by about that much, and those from the blank were mostly more negative than the measured ones. This layer's mean shift is negative from the blank and positive from the stack with no layer, so the calculation doesn't show which way it moves a threshold.", "threshold_shift_of_all_cells_V": {"mean": -0.098, "standard_error": 0.08, "cells": 127, "mean_from_the_stack_with_no_layer": 0.111}, "r2SCAN": {"vacuum_step_hafnia_less_silica_eV": -1.45, "slab_gap_eV": 3.723, "highest_filled_state_shares": {"O": 0.94, "Si": 0.01, "Hf": 0.04, "B": 0.01}, "lowest_empty_state_shares": {"O": 0.45, "Si": 0.0, "Hf": 0.54, "B": 0.0}, "threshold_shift_V": 0.689, "largest_force_left_eV_per_angstrom": 1.767, "dopants": {"B": {"effective_coordination_number": 2.98, "oxygen_bond_angstrom": 1.363, "share_of_its_oxygens_on_Si": 0.27, "share_of_its_oxygens_on_Hf": 0.64}}, "Si_O_Si_bridges": 44, "oxygens_on_one_Si": 8, "O_O_bonds": 0}, "structure_from_the_learned_potentials": {"cell_angstrom": [10.5, 10.5, 28.0], "elements": "O Si O O O Si Si Si Si O O Si O O Si O O Si O O O Si O O O O O Si Si Si O O O O O Si O Si O Si O O O Si Si O O O Si Si O O Si O Si O O O O O O Si O O Si O O O O O O Si Hf O O Hf O Hf O Hf O O Hf O Hf O O O O O Hf Hf Hf O O Hf O O O Hf O Hf O Hf O O O O Hf Hf Hf Hf O Hf O O O Hf O O O O O Hf O Hf O O O O Hf O O O O Hf O O O O O Hf O O O O B O O B O B O B", "tags": "0001011010000111101011011110001101000101110000011001111010000110010101112222112111222211111122212211222211112211122221122121221111122111212222111111111111", "positions_angstrom": [[9.705, 2.914, 5.441], [5.353, 4.503, 6.852], [2.316, 9.972, 5.966], [5.955, 3.821, 10.774], [0.91, 6.389, 7.781], [9.868, 6.298, 12.0], [6.479, 9.406, 11.226], [0.956, 6.766, 6.182], [1.482, 8.282, 11.332], [6.154, 0.969, 8.047], [7.594, 1.298, 5.879], [10.492, 2.656, 8.591], [0.578, 3.699, 7.496], [7.578, 8.666, 10.297], [4.855, 2.666, 11.081], [1.51, 7.297, 10.082], [4.097, 9.665, 13.911], [9.18, 1.547, 6.217], [5.455, 10.094, 10.18], [6.654, 5.392, 6.472], [10.334, 0.937, 13.078], [4.258, 8.365, 12.93], [1.204, 1.643, 8.969], [2.248, 6.882, 15.953], [9.019, 5.499, 13.184], [3.589, 3.295, 11.871], [8.41, 2.162, 11.974], [7.882, 5.614, 7.478], [3.874, 9.891, 6.502], [2.011, 6.292, 8.967], [0.203, 7.727, 12.268], [6.396, 6.3, 10.088], [5.508, 2.968, 6.335], [0.551, 5.249, 11.731], [10.183, 0.298, 5.868], [0.75, 9.684, 6.431], [4.953, 0.424, 5.799], [7.748, 7.161, 9.789], [9.308, 1.839, 7.816], [0.85, 4.085, 10.692], [1.41, 9.768, 10.646], [6.121, 4.032, 16.517], [0.666, 5.363, 5.359], [6.073, 1.426, 6.481], [3.725, 6.947, 6.664], [9.153, 5.271, 6.633], [5.13, 4.514, 8.473], [1.978, 4.779, 9.679], [9.948, 1.665, 11.658], [10.303, 4.247, 6.174], [4.221, 5.457, 6.207], [10.047, 3.662, 9.764], [0.71, 0.128, 9.455], [0.29, 5.643, 14.886], [6.296, 4.773, 9.558], [3.804, 10.355, 8.066], [7.288, 10.312, 12.299], [2.442, 7.147, 5.728], [4.506, 8.368, 6.427], [0.769, 9.697, 8.064], [0.193, 8.203, 5.965], [9.569, 4.593, 14.479], [6.934, 1.757, 14.275], [7.91, 7.113, 8.128], [4.909, 0.551, 9.016], [2.901, 8.193, 12.061], [7.689, 4.542, 8.699], [4.331, 1.881, 9.759], [3.37, 6.848, 8.261], [5.589, 8.328, 12.045], [8.956, 6.519, 10.676], [7.13, 1.396, 12.701], [1.026, 6.575, 22.203], [1.018, 2.573, 20.634], [1.026, 5.098, 20.819], [4.524, 1.321, 22.215], [6.807, 8.167, 15.938], [0.264, 7.543, 15.656], [2.776, 5.425, 22.635], [1.213, 2.814, 18.379], [4.396, 9.098, 17.019], [6.239, 9.62, 18.892], [6.273, 3.985, 21.109], [6.276, 0.173, 22.641], [1.022, 1.318, 22.214], [8.022, 10.352, 20.82], [6.332, 4.087, 19.01], [2.79, 3.958, 18.979], [3.711, 3.888, 16.375], [10.343, 7.032, 17.479], [5.457, 2.449, 15.496], [4.608, 4.504, 18.054], [8.024, 6.574, 22.205], [4.521, 7.822, 20.627], [1.024, 10.353, 20.813], [9.257, 6.605, 18.981], [2.773, 2.615, 22.589], [8.019, 2.575, 20.629], [9.049, 8.379, 15.154], [3.38, 8.503, 15.371], [6.276, 7.864, 22.582], [8.023, 1.323, 22.213], [4.525, 10.35, 20.826], [2.774, 3.983, 21.113], [9.587, 4.558, 18.886], [2.763, 9.337, 19.033], [4.165, 2.548, 14.056], [5.71, 1.686, 11.996], [6.274, 9.236, 21.11], [9.773, 9.239, 21.099], [8.295, 0.388, 18.438], [2.167, 4.825, 15.567], [8.609, 4.512, 15.755], [4.525, 6.569, 22.21], [2.768, 7.867, 22.58], [9.766, 2.619, 22.591], [8.02, 7.824, 20.62], [0.975, 10.123, 18.559], [4.184, 7.219, 14.109], [9.775, 5.43, 22.633], [4.523, 5.098, 20.82], [7.581, 6.488, 18.084], [9.774, 7.87, 22.57], [4.309, 0.084, 18.387], [4.521, 2.571, 20.63], [2.773, 9.236, 21.105], [2.489, 4.185, 13.761], [0.989, 3.699, 16.703], [10.22, 1.246, 18.54], [4.971, 1.309, 17.04], [6.035, 7.833, 17.685], [9.775, 0.175, 22.631], [6.274, 5.423, 22.633], [9.672, 9.215, 19.041], [2.379, 1.181, 18.21], [7.86, 4.014, 17.555], [2.769, 0.173, 22.634], [4.719, 6.407, 17.736], [8.024, 5.102, 20.817], [1.026, 7.824, 20.616], [6.271, 2.616, 22.584], [9.772, 3.987, 21.114], [0.544, 1.006, 15.267], [8.193, 9.867, 16.805], [0.776, 2.678, 11.556], [0.743, 9.593, 16.673], [0.004, 1.716, 14.182], [1.453, 9.214, 14.617], [9.89, 0.671, 10.346], [3.411, 3.334, 13.242], [7.837, 2.073, 17.61], [8.015, 8.818, 15.912], [10.157, 3.06, 14.222], [0.895, 10.196, 15.416]]}, "structure_after_r2SCAN": {"cell_angstrom": [10.5, 10.5, 28.0], "elements": "O Si O O O Si Si Si Si O O Si O O Si O O Si O O O Si O O O O O Si Si Si O O O O O Si O Si O Si O O O Si Si O O O Si Si O O Si O Si O O O O O O Si O O Si O O O O O O Si Hf O O Hf O Hf O Hf O O Hf O Hf O O O O O Hf Hf Hf O O Hf O O O Hf O Hf O Hf O O O O Hf Hf Hf Hf O Hf O O O Hf O O O O O Hf O Hf O O O O Hf O O O O Hf O O O O O Hf O O O O B O O B O B O B", "tags": "0001011010000111101011011110001101000101110000011001111010000110010101112222112111222211111122212211222211112211122221122121221111122111212222111111111111", "positions_angstrom": [[9.705, 2.914, 5.441], [5.353, 4.503, 6.852], [2.316, 9.972, 5.966], [6.087, 3.758, 10.731], [0.91, 6.389, 7.781], [9.965, 6.48, 11.935], [6.471, 9.453, 11.264], [0.956, 6.766, 6.182], [1.646, 8.363, 11.32], [6.154, 0.969, 8.047], [7.594, 1.298, 5.879], [10.492, 2.656, 8.591], [0.578, 3.699, 7.496], [7.546, 8.712, 10.3], [4.909, 2.685, 11.055], [1.622, 7.302, 10.13], [4.344, 9.799, 13.996], [9.18, 1.547, 6.217], [5.414, 10.083, 10.202], [6.654, 5.392, 6.472], [10.35, 1.253, 13.16], [4.32, 8.43, 13.099], [1.204, 1.643, 8.969], [2.31, 7.616, 16.094], [9.195, 5.845, 13.239], [3.671, 3.465, 11.755], [8.455, 2.215, 11.799], [7.882, 5.614, 7.478], [3.874, 9.891, 6.502], [2.011, 6.292, 8.967], [0.347, 7.872, 12.277], [6.449, 6.293, 10.131], [5.508, 2.968, 6.335], [0.539, 5.322, 11.664], [10.183, 0.298, 5.868], [0.75, 9.684, 6.431], [4.953, 0.424, 5.799], [7.753, 7.215, 9.782], [9.308, 1.839, 7.816], [0.856, 4.133, 10.658], [1.625, 9.812, 10.576], [6.845, 4.832, 16.348], [0.666, 5.363, 5.359], [6.073, 1.426, 6.481], [3.725, 6.947, 6.664], [9.153, 5.271, 6.633], [5.13, 4.514, 8.473], [1.984, 4.781, 9.646], [10.007, 1.737, 11.64], [10.303, 4.247, 6.174], [4.221, 5.457, 6.207], [10.044, 3.666, 9.759], [0.783, 0.127, 9.453], [0.828, 6.145, 14.47], [6.311, 4.781, 9.548], [3.804, 10.355, 8.066], [7.321, 10.432, 12.257], [2.442, 7.147, 5.728], [4.506, 8.368, 6.427], [0.769, 9.697, 8.064], [0.193, 8.203, 5.965], [10.086, 5.039, 14.397], [7.201, 2.072, 14.161], [7.91, 7.113, 8.128], [4.909, 0.551, 9.016], [2.988, 8.287, 12.185], [7.689, 4.542, 8.699], [4.349, 1.873, 9.773], [3.37, 6.848, 8.261], [5.633, 8.391, 12.179], [9.039, 6.672, 10.632], [7.21, 1.528, 12.636], [1.702, 7.614, 21.978], [1.693, 3.612, 20.41], [1.701, 6.137, 20.594], [5.199, 2.36, 21.991], [7.23, 8.884, 15.514], [0.519, 8.091, 15.046], [3.451, 6.463, 22.411], [1.828, 3.892, 18.122], [5.003, 10.097, 16.893], [6.926, 10.654, 18.697], [6.949, 5.023, 20.884], [6.951, 1.212, 22.417], [1.698, 2.357, 21.99], [8.697, 11.39, 20.596], [6.924, 5.102, 18.807], [3.472, 5.014, 18.711], [4.455, 4.928, 16.02], [10.46, 8.05, 16.931], [5.983, 3.328, 15.285], [5.258, 5.54, 17.733], [8.7, 7.613, 21.981], [5.196, 8.86, 20.403], [1.699, 11.392, 20.589], [9.79, 7.605, 18.659], [3.448, 3.654, 22.365], [8.695, 3.613, 20.405], [9.441, 9.225, 14.681], [3.659, 9.098, 15.701], [6.952, 8.903, 22.358], [8.699, 2.361, 21.989], [5.2, 11.388, 20.602], [3.449, 5.021, 20.889], [10.242, 5.529, 18.646], [3.416, 10.366, 18.848], [4.629, 3.328, 13.902], [5.715, 1.73, 12.048], [6.949, 10.275, 20.886], [10.448, 10.278, 20.875], [8.856, 1.033, 18.17], [2.938, 5.817, 15.132], [9.389, 5.056, 15.823], [5.2, 7.608, 21.986], [3.443, 8.906, 22.356], [10.442, 3.657, 22.367], [8.695, 8.863, 20.396], [1.672, 11.21, 18.299], [4.095, 7.371, 14.335], [10.45, 6.468, 22.408], [5.199, 6.137, 20.595], [8.022, 7.553, 18.027], [10.45, 8.908, 22.346], [4.937, 1.098, 18.235], [5.196, 3.609, 20.406], [3.448, 10.274, 20.881], [2.927, 4.896, 13.387], [1.863, 4.567, 16.363], [10.854, 2.226, 18.164], [5.472, 2.324, 16.856], [6.641, 8.874, 17.367], [10.451, 1.213, 22.406], [6.95, 6.461, 22.409], [10.404, 10.183, 18.776], [3.053, 2.251, 18.162], [8.466, 4.646, 17.535], [3.445, 1.211, 22.41], [5.268, 7.46, 17.329], [8.699, 6.14, 20.593], [1.702, 8.862, 20.392], [6.946, 3.654, 22.36], [10.448, 5.025, 20.89], [1.115, 1.607, 15.014], [8.598, 10.409, 16.608], [0.855, 2.731, 11.508], [2.093, 10.526, 16.44], [0.294, 2.156, 14.048], [1.758, 9.714, 14.449], [10.004, 0.616, 10.43], [3.738, 3.891, 13.044], [8.288, 2.729, 17.492], [8.444, 9.519, 15.524], [10.489, 3.492, 14.056], [1.565, 10.839, 15.175]]}, "run_times": ["melt and quench of 2 cells with the learned potential PET-MAD, 64 runs (154 atoms): 2,157 to 5,452 s each on 4 vCPUs (AMD EPYC, Intel Xeon).", "r²SCAN relaxation, 128 runs (154 atoms): 102 to 802 s each on 16 vCPUs (AMD EPYC, Intel Xeon).", "HSE06 single point, 4 runs (154 atoms): 323 to 417 s each on 16 vCPUs (AMD EPYC)."]}